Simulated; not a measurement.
{"material": "amorphous SiO₂/largely crystalline HfO₂ with an oxide layer of 50% Mo and 50% Yb", "family": "dipole layers between amorphous silica and largely crystalline hafnia", "design": {"dopant": "Yb", "codopant": "Mo", "share": 50}, "added_cations_1e14_per_cm2": {"Mo": 3.63, "Yb": 3.63}, "method": "Learned potentials made this structure. NEP89 quenched the two films, and PET-MAD relaxed them, and then, with every mass set to 25 u, melted the middle of the stack at 5000 K, held it at 3200 K for 4.5 ps, cooled it to 1400 K in 9 ps and then to 100 K, and relaxed it. r²SCAN in VASP at 420 eV (PAW, Γ point, dipole correction) then relaxed it for up to 12 steps, towards 0.12 eV/Å. Atoms tagged 0 stayed where the potentials put them, and those tagged 2 moved as one body. A threshold shift is the vacuum step of a blank, which is the same stack with a layer of HfO₂, less this stack's. The learned potential is poor for open 4f shells, so it melted Lu in place of Yb, and only the DFT relaxation tells the two apart. There Yb is trivalent, with its 4f electrons held in the core, so their levels are left out of the gap. Our DFT code has no PAW file of Eu, Gd or Yb with 4f in the core, so VASP calculated these cells. The undoped ones are our DFT code's.", "check_against_measurements": "This method missed its check: for six elements, differences between mean shifts were 0.32 V off, where 0.25 was allowed and predicting no change gives 0.44. That supports a large change's direction, and not its size. The other quantities are unchecked. No measured shift was compared for Mo. No measured shift was compared for Yb.", "limits": "There is no silicon channel, gate metal or fixed charge, and the layer was put at the interface by hand. The potentials have no explicit long-range electrostatics. PET-MAD's energies favour large dipoles more than r²SCAN's do, so it probably exaggerates differences between layers. The slab's free faces can set its gap. The melt's height is fixed by an assumed volume for each oxide, which the added thickness mostly repeats.", "note": "This is one small glass. Its step scatters from glass to glass by 0.6 to 1.2 V, depending on the layer, so only the mean of many is a prediction. A state's shares are of its weight inside VASP's PAW spheres, and another division would give other shares.", "zero_of_the_shifts": "The blank only adds HfO₂ to HfO₂, which should shift nothing, yet its vacuum step lies 0.26 ± 0.05 V from that of the stack with no layer, for an unknown cause. So the zero of these shifts is unsure by about that much, and those from the blank were mostly more negative than the measured ones. This layer's mean shift is negative from the blank and positive from the stack with no layer, so the calculation doesn't show which way it moves a threshold.", "threshold_shift_of_all_cells_V": {"mean": -0.118, "standard_error": 0.078, "cells": 128, "mean_from_the_stack_with_no_layer": 0.147}, "r2SCAN": {"vacuum_step_hafnia_less_silica_eV": -1.536, "slab_gap_eV": 2.353, "highest_filled_state_shares": {"Si": 0.0, "O": 0.95, "Hf": 0.05, "Mo": 0.0, "Yb": 0.0}, "lowest_empty_state_shares": {"Si": 0.01, "O": 0.25, "Hf": 0.0, "Mo": 0.71, "Yb": 0.03}, "threshold_shift_V": -0.769, "largest_force_left_eV_per_angstrom": 0.321, "dopants": {"Mo": {"effective_coordination_number": 4.06, "oxygen_bond_angstrom": 1.802, "share_of_its_oxygens_on_Si": 0.35, "share_of_its_oxygens_on_Hf": 0.12}, "Yb": {"effective_coordination_number": 4.92, "oxygen_bond_angstrom": 2.18, "share_of_its_oxygens_on_Si": 0.39, "share_of_its_oxygens_on_Hf": 0.44}}, "Si_O_Si_bridges": 42, "oxygens_on_one_Si": 12, "O_O_bonds": 0}, "structure_from_the_learned_potentials": {"cell_angstrom": [10.5, 10.5, 30.0], "elements": "Si O Si Si Si O O Si O O Si O O O O O Si O Si O O O O Si O Si Si O O O O Si O O O Si Si Si O O O Si Si Si Si O Si O O O O O O Si O O Si O O O O O O O O O Si O O Si O O Hf Hf O O O O Hf O Hf O O O O O O O Hf O O O O Hf Hf O O O Hf Hf O O Hf Hf O O O Hf O O O O O O O Hf Hf O Hf O O O O O O O O Hf O Hf O Hf Hf O O Hf O Hf O Hf O Hf Hf O O Mo Yb O O O O Yb O Mo O O O Yb Mo O Mo O O O O Yb O O O O", "tags": "00010100000110000111010101100011010000111011011010101100001101001110101121222121112211121121222212212221221122112221221111221112121121122122111111111111111111111111111111", "positions_angstrom": [[4.517, 4.554, 6.197], [3.075, 4.313, 6.89], [4.161, 9.939, 6.214], [8.189, 7.827, 12.359], [8.043, 7.101, 6.279], [4.402, 0.515, 10.2], [4.951, 3.144, 5.54], [3.866, 0.668, 8.695], [1.1, 3.578, 8.557], [8.564, 9.489, 8.645], [5.426, 1.963, 6.557], [8.867, 8.369, 10.995], [9.76, 3.574, 12.949], [9.339, 2.092, 8.285], [1.422, 2.11, 6.449], [8.844, 5.83, 5.683], [1.598, 0.598, 7.03], [0.672, 5.426, 14.423], [5.384, 9.992, 10.994], [9.515, 0.325, 10.944], [9.036, 8.365, 6.341], [4.596, 5.973, 11.907], [6.899, 2.22, 7.123], [1.788, 8.519, 12.83], [2.257, 0.732, 8.508], [5.477, 6.998, 11.011], [8.483, 9.754, 10.252], [7.51, 6.721, 7.777], [4.508, 1.939, 7.911], [8.569, 0.456, 6.388], [1.766, 2.714, 14.766], [0.374, 0.498, 11.833], [5.689, 4.797, 7.304], [6.065, 1.258, 15.467], [2.621, 10.382, 5.994], [6.006, 6.187, 8.076], [9.541, 4.578, 6.398], [8.461, 1.982, 6.904], [4.878, 8.47, 10.666], [5.783, 6.168, 9.659], [9.798, 3.725, 10.463], [9.264, 9.726, 7.178], [1.65, 5.554, 13.17], [1.574, 1.175, 14.474], [1.624, 3.633, 7.004], [3.028, 0.505, 14.065], [0.303, 3.4, 11.699], [5.227, 0.574, 5.742], [8.071, 8.868, 13.549], [0.638, 4.596, 6.139], [1.56, 6.992, 12.402], [5.017, 7.252, 7.355], [0.96, 1.949, 11.343], [5.046, 8.567, 16.444], [9.304, 4.631, 8.032], [4.519, 5.859, 5.206], [5.155, 7.275, 5.728], [0.322, 10.137, 7.223], [1.053, 8.779, 14.27], [5.038, 7.02, 16.082], [6.736, 7.377, 5.345], [8.306, 5.355, 15.135], [4.384, 8.617, 5.307], [4.37, 9.854, 7.853], [1.267, 9.62, 11.734], [1.463, 4.479, 11.956], [4.168, 9.911, 13.718], [8.979, 3.137, 5.882], [5.112, 9.4, 14.967], [10.008, 3.449, 8.917], [5.435, 4.138, 14.837], [3.374, 8.635, 13.118], [3.641, 2.902, 23.274], [1.883, 6.467, 20.638], [8.884, 1.492, 22.789], [3.643, 1.53, 24.748], [1.894, 4.02, 22.972], [1.854, 2.425, 19.057], [0.142, 2.906, 23.27], [7.176, 2.578, 21.07], [5.334, 1.192, 20.616], [3.72, 7.837, 21.106], [5.39, 1.492, 22.788], [3.639, 6.79, 24.719], [1.792, 5.061, 19.076], [5.419, 10.272, 19.167], [0.734, 9.788, 17.791], [1.896, 9.277, 22.96], [5.392, 6.432, 20.653], [5.332, 2.577, 19.196], [7.142, 4.351, 24.793], [0.116, 5.386, 20.881], [3.638, 4.348, 24.794], [0.145, 8.16, 23.24], [5.39, 5.498, 24.358], [8.89, 4.017, 22.978], [0.254, 0.123, 20.585], [3.648, 9.586, 24.778], [8.894, 0.236, 24.366], [10.454, 8.949, 19.454], [5.39, 4.018, 22.982], [0.144, 4.35, 24.787], [7.144, 8.157, 23.244], [3.572, 3.871, 19.231], [0.141, 6.79, 24.712], [5.387, 6.745, 22.766], [3.598, 2.614, 21.116], [8.831, 6.4, 20.663], [5.399, 9.275, 22.963], [1.894, 6.75, 22.762], [0.17, 3.435, 17.294], [8.942, 2.408, 19.077], [7.139, 1.532, 24.75], [0.146, 9.588, 24.778], [0.144, 1.531, 24.739], [8.856, 1.164, 20.654], [3.646, 8.158, 23.242], [7.139, 6.79, 24.721], [7.13, 3.808, 19.42], [3.386, 0.086, 20.499], [8.83, 4.96, 19.13], [8.837, 10.293, 18.976], [8.886, 6.747, 22.763], [7.148, 9.587, 24.784], [7.126, 7.866, 21.065], [3.651, 5.32, 20.713], [7.154, 0.061, 20.859], [1.893, 5.498, 24.351], [8.841, 7.747, 19.129], [7.139, 2.904, 23.275], [0.117, 2.662, 21.105], [7.098, 9.105, 19.333], [8.891, 5.498, 24.353], [0.069, 7.855, 21.16], [5.416, 7.739, 19.128], [5.397, 0.236, 24.367], [1.898, 1.494, 22.787], [0.096, 3.924, 19.363], [8.894, 9.275, 22.961], [1.897, 0.236, 24.364], [6.55, 9.005, 17.036], [1.885, 1.385, 20.743], [3.766, 8.97, 19.292], [3.502, 4.233, 17.203], [5.231, 10.364, 12.576], [4.811, 4.598, 13.21], [10.31, 1.334, 17.492], [6.735, 7.295, 11.948], [3.133, 5.198, 13.872], [4.505, 3.159, 12.432], [9.039, 6.452, 12.726], [5.324, 5.142, 16.76], [7.086, 5.272, 20.906], [8.522, 4.88, 13.527], [5.487, 5.065, 18.94], [6.995, 3.606, 17.177], [3.759, 9.054, 17.273], [7.476, 9.8, 15.296], [7.297, 2.399, 15.845], [9.35, 8.861, 16.033], [0.587, 8.908, 16.077], [1.116, 7.381, 16.606], [1.865, 8.017, 19.318], [7.854, 2.956, 14.322], [1.019, 0.461, 15.829], [1.61, 4.328, 16.024], [8.541, 1.123, 16.261], [0.34, 0.794, 13.434], [6.943, 10.187, 10.576], [6.892, 4.769, 12.801]]}, "structure_after_r2SCAN": {"cell_angstrom": [10.5, 10.5, 30.0], "elements": "Si O Si Si Si O O Si O O Si O O O O O Si O Si O O O O Si O Si Si O O O O Si O O O Si Si Si O O O Si Si Si Si O Si O O O O O O Si O O Si O O O O O O O O O Si O O Si O O Hf Hf O O O O Hf O Hf O O O O O O O Hf O O O O Hf Hf O O O Hf Hf O O Hf Hf O O O Hf O O O O O O O Hf Hf O Hf O O O O O O O O Hf O Hf O Hf Hf O O Hf O Hf O Hf O Hf Hf O O Mo Yb O O O O Yb O Mo O O O Yb Mo O Mo O O O O Yb O O O O", "tags": "00010100000110000111010101100011010000111011011010101100001101001110101121222121112211121121222212212221221122112221221111221112121121122122111111111111111111111111111111", "positions_angstrom": [[4.517, 4.554, 6.197], [3.075, 4.313, 6.89], [4.161, 9.939, 6.214], [7.973, 7.615, 12.362], [8.043, 7.101, 6.279], [4.325, 0.424, 10.213], [4.951, 3.144, 5.54], [3.866, 0.668, 8.695], [1.1, 3.578, 8.557], [8.564, 9.489, 8.645], [5.426, 1.963, 6.557], [8.643, 8.12, 10.967], [9.521, 3.299, 12.909], [9.339, 2.092, 8.285], [1.422, 2.11, 6.449], [8.844, 5.83, 5.683], [1.598, 0.598, 7.03], [0.468, 5.08, 14.449], [5.186, 9.792, 10.999], [9.245, 0.103, 11.052], [9.036, 8.365, 6.341], [4.425, 5.72, 11.825], [6.899, 2.22, 7.123], [1.484, 8.186, 12.833], [2.257, 0.732, 8.508], [5.284, 6.823, 11.007], [8.301, 9.544, 10.253], [7.51, 6.721, 7.777], [4.508, 1.939, 7.911], [8.569, 0.456, 6.388], [1.383, 2.369, 14.907], [0.122, 0.217, 11.9], [5.689, 4.797, 7.304], [5.582, 0.829, 15.064], [2.621, 10.382, 5.994], [6.006, 6.187, 8.076], [9.541, 4.578, 6.398], [8.461, 1.982, 6.904], [4.65, 8.283, 10.651], [5.759, 6.097, 9.65], [9.76, 3.633, 10.465], [9.264, 9.726, 7.178], [1.469, 5.239, 13.225], [1.284, 0.824, 14.597], [1.624, 3.633, 7.004], [2.756, 0.193, 14.172], [0.144, 3.117, 11.725], [5.227, 0.574, 5.742], [7.855, 8.691, 13.527], [0.638, 4.596, 6.139], [1.306, 6.647, 12.41], [5.017, 7.252, 7.355], [0.734, 1.646, 11.378], [4.58, 7.968, 16.316], [9.304, 4.631, 8.032], [4.519, 5.859, 5.206], [5.155, 7.275, 5.728], [0.322, 10.137, 7.223], [0.759, 8.378, 14.291], [4.677, 6.439, 15.877], [6.736, 7.377, 5.345], [8.188, 4.886, 15.191], [4.384, 8.617, 5.307], [4.37, 9.854, 7.853], [0.945, 9.3, 11.765], [1.345, 4.114, 12.06], [3.87, 9.613, 13.705], [8.979, 3.137, 5.882], [4.746, 8.926, 14.925], [10.008, 3.449, 8.917], [5.189, 3.614, 14.766], [3.066, 8.377, 13.05], [2.916, 2.108, 23.12], [1.178, 5.728, 20.486], [8.16, 0.697, 22.634], [2.919, 0.736, 24.594], [1.169, 3.226, 22.817], [1.11, 1.725, 18.942], [-0.582, 2.111, 23.115], [6.456, 1.815, 20.931], [4.62, 0.441, 20.472], [3.023, 7.084, 20.939], [4.665, 0.697, 22.634], [2.914, 5.996, 24.565], [1.072, 4.352, 18.897], [4.704, 9.494, 19.083], [0.264, 9.268, 17.845], [1.172, 8.483, 22.806], [4.697, 5.691, 20.508], [4.622, 1.827, 19.058], [6.417, 3.556, 24.638], [-0.58, 4.656, 20.756], [2.914, 3.554, 24.64], [-0.58, 7.366, 23.086], [4.665, 4.704, 24.204], [8.165, 3.223, 22.823], [-0.47, -0.64, 20.511], [2.923, 8.792, 24.624], [8.17, -0.559, 24.212], [9.782, 8.241, 19.307], [4.665, 3.224, 22.828], [-0.581, 3.556, 24.632], [6.42, 7.362, 23.09], [2.893, 3.131, 19.122], [-0.584, 5.996, 24.558], [4.662, 5.951, 22.612], [2.88, 1.839, 20.971], [8.122, 5.676, 20.519], [4.674, 8.48, 22.809], [1.169, 5.956, 22.608], [-0.543, 2.832, 17.219], [8.272, 1.692, 18.972], [6.414, 0.738, 24.595], [-0.579, 8.794, 24.624], [-0.581, 0.737, 24.585], [8.158, 0.409, 20.516], [2.921, 7.363, 23.087], [6.414, 5.996, 24.566], [6.442, 3.072, 19.309], [2.635, -0.668, 20.294], [8.123, 4.238, 19.035], [8.17, 9.564, 18.84], [8.161, 5.952, 22.608], [6.424, 8.793, 24.629], [6.405, 7.103, 20.917], [2.929, 4.574, 20.568], [6.461, -0.678, 20.701], [1.168, 4.704, 24.196], [8.162, 7.032, 19.002], [6.414, 2.11, 23.121], [-0.592, 1.903, 20.985], [6.428, 8.38, 19.192], [8.167, 4.704, 24.198], [-0.639, 7.114, 21.002], [4.722, 6.974, 18.95], [4.672, -0.558, 24.213], [1.173, 0.7, 22.632], [-0.62, 3.209, 19.282], [8.169, 8.481, 22.806], [1.172, -0.558, 24.21], [6.031, 8.447, 17.002], [1.158, 0.62, 20.593], [3.07, 8.216, 19.12], [2.895, 3.634, 17.142], [4.96, 10.091, 12.593], [4.604, 4.338, 13.144], [9.692, 0.75, 17.371], [6.491, 7.13, 12.004], [2.998, 4.986, 13.845], [4.259, 2.984, 12.235], [8.768, 6.23, 12.824], [4.708, 4.554, 16.691], [6.387, 4.526, 20.786], [8.302, 4.581, 13.531], [4.798, 4.314, 18.872], [6.36, 3.028, 17.076], [3.2, 8.336, 17.082], [7.011, 9.397, 15.281], [6.71, 2.051, 15.547], [8.969, 8.613, 15.991], [0.211, 8.473, 16.082], [0.524, 6.865, 16.577], [1.172, 7.261, 19.178], [7.537, 2.615, 14.132], [0.691, 0.029, 15.898], [0.949, 3.929, 16.203], [7.928, 0.761, 16.109], [0.102, 0.485, 13.493], [6.746, 9.927, 10.562], [6.63, 4.598, 12.852]]}, "run_times": ["melt and quench of 2 cells with the learned potential PET-MAD, 64 runs (170 atoms): 2,215 to 4,688 s each on 4 vCPUs (AMD EPYC, Intel Xeon).", "r²SCAN relaxation in VASP, 128 runs (170 atoms): 1,305 to 7,396 s each on 16 vCPUs (AMD EPYC, Intel Xeon).", "HSE06 single point in VASP, 4 runs (170 atoms): 1,923 to 3,424 s each on 16 vCPUs (AMD EPYC, Intel Xeon)."]}